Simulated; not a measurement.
{"material": "I4₁/amd YSi₂(001) on Pm-3n W(100)", "family": "joints between two conductors", "design": {"substrate": "W Pm-3n", "film": "YSi2", "fit": 1}, "method": "One abrupt interface between two stoichiometric slabs in vacuum, at 0 K, with the film strained to the substrate. Indices are on the axes of each space group's standard setting. Each crystal was relaxed beforehand in r²SCAN+rVV10 in VASP. The learned potential PET-MAD ranked its faces and endings, and with D3 chose the arrangement, and but for magnetic metals and some other magnets set the film's thinning and inner displacements and each slab's far face, which DFT holds as they are. r²SCAN+rVV10 in our DFT code (PAW, 480 eV, dipole correction) relaxed up to 6 Å on each side of the interface, and the same atoms of each slab alone, for up to three pairs of endings. The values are those of the pair with the highest work of separation less the cost of its two cuts, which is the potential's less what the bare slabs gain in DFT.", "check_against_measurements": {"summary": "The works were compared with published values for 30 pairs. The 6 pairs of solid elements, whose values rest on estimated surface energies, were 0.27 J/m² off (root mean square), but the 24 of a metal on a carbide, nitride or boride, mostly measured as liquid drops and then raised by 28% (the median by which the solid metals' calculated surface energies exceed their liquids' measured surface tensions), were 1.3 J/m² too high on average, and their differences hardly beat predicting none (1.15 against 1.26 J/m²). The work functions of 41 faces, nearly all of elements, were 0.31 eV off, and 0.11 eV too low on average. Works between other compounds, and the distance, are unchecked. About a fifth of the library was added after this comparison: most of its magnets, ordered alloys and semimetals, every crystal of over 24 atoms, and those with Pr, Nd or a noble gas.", "properties": {"work of separation": {"bar": "missed, with an error in a change of 1.18 J/m², against a bar of 0.45 and 1.44 for predicting no change", "least_change_taken_as_resolved": "1.45 J/m²"}, "contact potential": {"bar": "missed, with an error in a change of 0.41 eV, against a bar of 0.30 and 0.82 for predicting no change", "least_change_taken_as_resolved": "0.45 eV"}}}, "warnings": ["Nothing tests how far the two crystals would react in time, or whether this interface could be grown. Other faces, endings or oxygen contents can give very different values."], "caution": "Some of these results are doubtful; see the notes after them.", "substrate": {"formula": "W", "space_group": "Pm-3n", "lattice_lengths_A": [5.037, 5.037, 5.037], "face": "(100)", "cells_in_the_ending": 1, "outer_planes_before_relaxing": "W₃, W at 1.3 Å, W₃ at 2.5 Å", "bare_work_function_eV": 5.13}, "film": {"formula": "YSi2", "space_group": "I4_1/amd", "lattice_lengths_A": [3.953, 3.953, 14.593], "face": "(001)", "cells_in_the_ending": 1, "outer_planes_before_relaxing": "Si, Y at 1.2 Å, Si at 2.4 Å", "on_the_relaxed_bare_face": "each element's outermost atom lies at a depth of 0.0 Å for Si and 1.1 Å for Y", "note": "The lattice lengths are the unstrained crystal's, and the bare levels the strained film's.", "bare_work_function_eV": 4.54}, "fit": "8 cells of YSi₂(001) on 5 of W(100), with [110] along [012], in 126.9 Å² and 196 atoms; the film is strained by +0.7% and +0.7% in the plane and −1.0% along its normal", "values": {"work_of_separation_J_per_m2": 4.06, "shortest_distance_across_A": 2.38, "contact_potential_eV": -0.59}, "standard_errors": {}, "definitions": {"work_of_separation_J_per_m2": "The energy to part the interface into two relaxed slabs, with the film still strained.", "shortest_distance_across_A": "The shortest distance between an atom of the substrate and one of the film.", "contact_potential_eV": "The film's work function less the substrate's, on the bare faces that join."}, "search": ["the learned potential PET-MAD, with D3's dispersion, relaxed 32 placings of 2 pairs of endings, and has a work of separation of 4.23 J/m² for this one", "W ends, before relaxing and in one cell of its face, in W₃, W at 1.3 Å, W₃ at 2.5 Å", "YSi₂ ends, before relaxing and in one cell of its face, in Si, Y at 1.2 Å, Si at 2.4 Å"], "other_endings": ["in the same DFT with W ending in W, W₃ at 1.3 Å, W at 2.5 Å, which ranks 0.18 J/m² behind: contact potential +0.14 eV and work of separation 3.86 J/m², with a bare work function of 4.40 eV for W and Si–W nearest across (its joined cell's furthest atom, of Si, moved 2.06 Å; less sure, for a rearranged joined cell)"], "bonding": "shortest distance across 2.38 Å (Si–W, the film's atom first); contacts within 1.17 times their covalent radii and 0.7 Å of both atoms' shortest: Si–W 26.8 per nm² at 2.38–3.10 Å, Y–W 3.2 per nm² at 3.13–3.26 Å", "structure": {"cell_A": [[5.037, 10.074, 0.0], [-10.074, 5.037, 0.0], [0.0, 0.0, 40.32]], "symbols": "W W W W W W W W W W W W W W W W W W W W W W W W W W W W W W W W W W W W W W W W W W W W W W W W W W W W W W W W W W W W W W W W W W W W W W W W W W W W W W W W W W W W W W W W W W W W W W W W W W W W Si Y Si Si Y Si Si Y Si Si Y Si Si Y Si Si Y Si Si Y Si Si Y Si Si Y Si Si Y Si Si Y Si Si Y Si Si Y Si Si Y Si Si Y Si Si Y Si Si Y Si Si Y Si Si Y Si Si Y Si Si Y Si Si Y Si Si Y Si Si Y Si Si Y Si Si Y Si Si Y Si Si Y Si Si Y Si Si Y Si Si Y Si Si Y Si", "substrate_atoms": 100, "positions_from_the_learned_potential_A": [[-5.04, 7.55, 7.27], [-5.04, 5.04, 8.23], [-2.52, 6.29, 8.47], [-2.52, 8.82, 8.47], [-5.04, 7.55, 9.65], [-2.52, 7.56, 10.92], [-3.78, 5.04, 10.9], [-1.25, 5.04, 10.9], [-5.04, 7.55, 12.19], [-5.04, 5.04, 13.43], [-2.52, 6.3, 13.43], [-2.52, 8.81, 13.43], [-5.03, 7.55, 14.69], [-2.52, 7.54, 15.94], [-3.79, 5.06, 16.03], [-1.26, 5.02, 15.98], [-5.03, 7.58, 17.24], [-5.2, 5.21, 18.62], [-2.32, 6.32, 18.5], [-2.46, 8.81, 18.37], [-5.04, 12.59, 7.27], [-5.04, 10.07, 8.23], [-2.52, 11.32, 8.47], [-7.55, 3.79, 8.47], [-5.04, 12.59, 9.65], [-2.52, 12.59, 10.92], [-3.78, 10.07, 10.9], [-1.25, 10.07, 10.9], [-5.04, 12.59, 12.19], [-5.04, 10.07, 13.43], [-2.52, 11.33, 13.43], [-2.52, 13.85, 13.43], [-5.04, 12.59, 14.72], [-2.52, 12.57, 15.84], [-3.78, 10.06, 15.96], [-1.25, 10.07, 15.9], [-5.02, 12.56, 17.33], [-5.02, 10.21, 18.71], [-2.45, 11.31, 18.28], [-2.55, 13.77, 18.14], [-0.01, 2.52, 7.27], [-10.07, 5.04, 8.23], [-7.55, 6.29, 8.47], [-7.55, 8.82, 8.47], [-0.0, 2.52, 9.65], [-7.56, 7.56, 10.92], [-8.82, 5.04, 10.9], [-6.28, 5.04, 10.9], [0.0, 2.52, 12.19], [0.0, 0.0, 13.43], [-7.56, 6.3, 13.43], [-7.56, 8.81, 13.43], [-0.0, 2.52, 14.7], [-7.56, 7.54, 15.92], [-8.83, 5.03, 15.9], [-6.29, 5.06, 15.93], [0.0, 2.49, 17.26], [4.91, 10.01, 18.58], [-7.69, 6.31, 18.41], [-7.42, 8.85, 18.29], [-0.01, 7.55, 7.27], [0.0, 5.04, 8.23], [2.52, 6.29, 8.47], [2.52, 8.82, 8.47], [-0.0, 7.55, 9.65], [2.52, 7.56, 10.92], [1.25, 5.04, 10.9], [-6.28, 10.07, 10.9], [0.0, 7.55, 12.19], [-0.0, 5.04, 13.43], [2.52, 6.3, 13.43], [2.52, 8.81, 13.43], [-0.01, 7.54, 14.67], [2.53, 7.54, 15.89], [1.25, 5.01, 15.94], [-6.28, 10.07, 15.93], [0.01, 7.51, 17.17], [0.11, 4.83, 18.62], [2.48, 6.31, 18.28], [2.44, 8.8, 18.26], [-0.01, 12.59, 7.27], [0.0, 10.07, 8.23], [2.52, 11.32, 8.47], [-2.52, 3.79, 8.47], [-0.0, 12.59, 9.65], [-2.52, 2.52, 10.92], [1.25, 10.07, 10.9], [3.79, 10.07, 10.9], [0.0, 12.59, 12.19], [-0.0, 10.07, 13.43], [2.52, 11.33, 13.43], [-2.52, 3.78, 13.43], [-5.02, 2.54, 14.73], [-2.52, 2.55, 15.92], [1.25, 10.09, 15.87], [3.78, 10.07, 15.95], [-5.05, 2.57, 17.32], [0.06, 10.01, 18.43], [2.39, 11.32, 18.25], [-2.6, 3.79, 18.43], [-4.26, 7.41, 33.05], [-3.0, 9.93, 31.96], [-4.26, 7.42, 30.77], [-2.37, 8.05, 29.54], [-4.88, 9.31, 28.35], [-2.36, 8.05, 27.23], [-3.0, 9.93, 26.0], [-4.25, 7.42, 24.96], [-3.61, 9.77, 23.35], [-4.91, 9.33, 21.17], [-2.36, 7.88, 21.57], [0.11, 7.26, 19.62], [-1.74, 12.45, 33.05], [-5.51, 4.9, 31.96], [-1.74, 12.46, 30.77], [-4.88, 3.01, 29.54], [-7.4, 4.27, 28.35], [-4.88, 3.01, 27.23], [-5.52, 4.9, 26.0], [-1.77, 12.4, 24.92], [-5.49, 4.77, 23.73], [-7.38, 4.14, 22.57], [-5.01, 2.63, 20.44], [-0.87, 2.29, 19.62], [-3.0, 3.63, 33.05], [-1.74, 6.15, 31.96], [-3.0, 3.64, 30.77], [-1.11, 4.27, 29.54], [-3.62, 5.53, 28.35], [-1.1, 4.27, 27.23], [-1.74, 6.16, 26.0], [-2.98, 3.6, 24.91], [-1.55, 6.18, 23.73], [-3.57, 5.51, 22.72], [-1.04, 4.36, 21.55], [1.32, 3.0, 20.21], [0.78, 4.89, 33.05], [2.04, 7.41, 31.96], [0.78, 4.9, 30.77], [2.67, 5.53, 29.54], [0.15, 6.79, 28.35], [2.67, 5.53, 27.23], [2.04, 7.41, 26.0], [0.83, 4.9, 24.9], [2.05, 7.45, 23.64], [0.23, 6.87, 22.27], [2.57, 5.5, 21.24], [-4.41, 7.61, 19.55], [-0.48, 8.67, 33.05], [0.78, 11.19, 31.96], [-0.48, 8.68, 30.77], [1.41, 9.3, 29.54], [-1.11, 10.57, 28.35], [1.41, 9.31, 27.23], [0.78, 11.19, 26.0], [-0.48, 8.7, 24.88], [0.75, 11.28, 23.61], [-1.31, 10.49, 22.65], [1.46, 9.41, 21.32], [-5.92, 12.75, 19.76], [3.3, 9.93, 33.05], [-0.48, 2.38, 31.96], [3.3, 9.94, 30.77], [0.15, 0.49, 29.54], [-2.37, 1.75, 28.35], [0.15, 0.49, 27.23], [-0.48, 2.38, 26.0], [3.26, 9.96, 24.81], [-0.52, 2.39, 23.69], [-2.42, 1.84, 22.28], [0.23, 0.53, 21.61], [-7.31, 4.61, 20.31], [-8.03, 6.15, 33.05], [-6.77, 8.67, 31.96], [-8.03, 6.16, 30.77], [-6.14, 6.79, 29.54], [1.41, 3.01, 28.35], [-6.14, 6.79, 27.23], [-6.78, 8.67, 26.0], [-8.03, 6.16, 24.89], [-6.26, 8.93, 23.42], [-8.53, 8.11, 22.65], [-6.14, 6.74, 21.62], [-3.53, 5.21, 20.42], [-5.52, 11.19, 33.05], [-4.25, 13.71, 31.96], [-5.52, 11.2, 30.77], [-3.62, 11.82, 29.54], [3.93, 8.05, 28.35], [-3.62, 11.83, 27.23], [-4.26, 13.71, 26.0], [-5.54, 11.24, 24.94], [-4.33, 13.66, 23.68], [3.92, 8.0, 22.3], [-3.59, 11.92, 21.24], [-1.42, 10.23, 20.35]], "relaxed_positions_A": [[-5.04, 7.55, 7.27], [-5.04, 5.04, 8.23], [-2.52, 6.29, 8.47], [-2.52, 8.82, 8.47], [-5.04, 7.55, 9.65], [-2.52, 7.56, 10.92], [-3.78, 5.04, 10.9], [-1.25, 5.04, 10.9], [-5.04, 7.55, 12.19], [-5.04, 5.04, 13.43], [-2.52, 6.3, 13.43], [-2.52, 8.81, 13.43], [-5.03, 7.56, 14.7], [-2.53, 7.55, 15.95], [-3.8, 5.06, 16.03], [-1.26, 5.02, 15.99], [-5.06, 7.58, 17.23], [-5.18, 5.18, 18.62], [-2.27, 6.34, 18.5], [-2.47, 8.84, 18.36], [-5.04, 12.59, 7.27], [-5.04, 10.07, 8.23], [-2.52, 11.32, 8.47], [-7.55, 3.79, 8.47], [-5.04, 12.59, 9.65], [-2.52, 12.59, 10.92], [-3.78, 10.07, 10.9], [-1.25, 10.07, 10.9], [-5.04, 12.59, 12.19], [-5.04, 10.07, 13.43], [-2.52, 11.33, 13.43], [-2.52, 13.85, 13.43], [-5.05, 12.6, 14.72], [-2.53, 12.58, 15.87], [-3.8, 10.06, 15.97], [-1.26, 10.06, 15.92], [-5.02, 12.56, 17.29], [-5.04, 10.23, 18.72], [-2.51, 11.33, 18.3], [-2.6, 13.8, 18.18], [-0.01, 2.52, 7.27], [-10.07, 5.04, 8.23], [-7.55, 6.29, 8.47], [-7.55, 8.82, 8.47], [-0.0, 2.52, 9.65], [-7.56, 7.56, 10.92], [-8.82, 5.04, 10.9], [-6.28, 5.04, 10.9], [0.0, 2.52, 12.19], [0.0, 0.0, 13.43], [-7.56, 6.3, 13.43], [-7.56, 8.81, 13.43], [-0.01, 2.51, 14.72], [-7.56, 7.54, 15.92], [-8.83, 5.05, 15.92], [-6.29, 5.06, 15.95], [0.02, 2.49, 17.27], [4.88, 10.05, 18.53], [-7.65, 6.3, 18.44], [-7.44, 8.83, 18.29], [-0.01, 7.55, 7.27], [0.0, 5.04, 8.23], [2.52, 6.29, 8.47], [2.52, 8.82, 8.47], [-0.0, 7.55, 9.65], [2.52, 7.56, 10.92], [1.25, 5.04, 10.9], [-6.28, 10.07, 10.9], [0.0, 7.55, 12.19], [0.0, 5.04, 13.43], [2.52, 6.3, 13.43], [2.52, 8.81, 13.43], [-0.01, 7.55, 14.69], [2.52, 7.54, 15.9], [1.24, 5.01, 15.95], [-6.28, 10.07, 15.94], [-0.01, 7.52, 17.18], [0.13, 4.84, 18.65], [2.46, 6.32, 18.32], [2.45, 8.8, 18.28], [-0.01, 12.59, 7.27], [0.0, 10.07, 8.23], [2.52, 11.32, 8.47], [-2.52, 3.79, 8.47], [-0.0, 12.59, 9.65], [-2.52, 2.52, 10.92], [1.25, 10.07, 10.9], [3.79, 10.07, 10.9], [0.0, 12.59, 12.19], [0.0, 10.07, 13.43], [2.52, 11.33, 13.43], [-2.52, 3.78, 13.43], [-5.04, 2.53, 14.76], [-2.53, 2.55, 15.92], [1.23, 10.08, 15.88], [3.78, 10.06, 15.94], [-5.08, 2.54, 17.35], [0.06, 10.0, 18.48], [2.39, 11.31, 18.24], [-2.57, 3.8, 18.44], [-4.22, 7.41, 33.08], [-2.96, 9.93, 31.99], [-4.22, 7.42, 30.79], [-2.33, 8.05, 29.56], [-4.85, 9.31, 28.38], [-2.33, 8.05, 27.26], [-2.97, 9.94, 26.03], [-4.2, 7.39, 24.99], [-3.59, 9.75, 23.37], [-4.86, 9.3, 21.16], [-2.28, 7.89, 21.57], [0.16, 7.24, 19.66], [-1.7, 12.45, 33.08], [-5.48, 4.9, 31.99], [-1.7, 12.46, 30.79], [-4.85, 3.01, 29.56], [-7.37, 4.27, 28.38], [-4.85, 3.01, 27.26], [-5.49, 4.9, 26.03], [-1.74, 12.42, 24.94], [-5.46, 4.75, 23.76], [-7.36, 4.16, 22.6], [-4.92, 2.65, 20.61], [-0.88, 2.29, 19.64], [-2.96, 3.63, 33.08], [-1.7, 6.16, 31.99], [-2.96, 3.64, 30.79], [-1.07, 4.27, 29.56], [-3.59, 5.53, 28.38], [-1.07, 4.27, 27.26], [-1.71, 6.16, 26.03], [-2.94, 3.6, 24.92], [-1.54, 6.19, 23.76], [-3.55, 5.51, 22.72], [-1.03, 4.32, 21.61], [1.33, 2.97, 20.23], [0.81, 4.89, 33.08], [2.08, 7.42, 31.99], [0.82, 4.9, 30.79], [2.71, 5.53, 29.56], [0.19, 6.79, 28.38], [2.71, 5.53, 27.26], [2.07, 7.42, 26.03], [0.85, 4.91, 24.93], [2.08, 7.43, 23.68], [0.26, 6.82, 22.33], [2.64, 5.5, 21.34], [-4.39, 7.58, 19.55], [-0.45, 8.67, 33.08], [0.82, 11.19, 31.99], [-0.44, 8.68, 30.79], [1.45, 9.31, 29.56], [-1.07, 10.57, 28.38], [1.45, 9.31, 27.26], [0.81, 11.19, 26.03], [-0.43, 8.68, 24.92], [0.77, 11.28, 23.64], [-1.27, 10.49, 22.68], [1.4, 9.36, 21.43], [-5.83, 12.75, 19.73], [3.33, 9.93, 33.08], [-0.44, 2.38, 31.99], [3.33, 9.94, 30.79], [0.19, 0.49, 29.56], [-2.33, 1.75, 28.38], [0.19, 0.49, 27.26], [-0.45, 2.38, 26.03], [3.3, 9.94, 24.87], [-0.48, 2.35, 23.72], [-2.38, 1.8, 22.34], [0.29, 0.5, 21.59], [-7.15, 4.56, 20.35], [-8.0, 6.15, 33.08], [-6.74, 8.67, 31.99], [-8.0, 6.16, 30.79], [-6.11, 6.79, 29.56], [1.45, 3.01, 28.38], [-6.11, 6.79, 27.26], [-6.75, 8.68, 26.03], [-8.0, 6.14, 24.93], [-6.32, 8.85, 23.55], [-8.52, 8.08, 22.66], [-6.09, 6.73, 21.67], [-3.49, 5.25, 20.42], [-5.48, 11.19, 33.08], [-4.22, 13.71, 31.99], [-5.48, 11.2, 30.79], [-3.59, 11.82, 29.56], [3.97, 8.05, 28.38], [-3.59, 11.83, 27.26], [-4.23, 13.71, 26.03], [-5.51, 11.24, 24.93], [-4.31, 13.65, 23.7], [3.92, 8.02, 22.31], [-3.59, 11.92, 21.36], [-1.44, 10.29, 20.36]], "largest_force_eV_per_A": 0.033}, "notes_on_the_results": {"warnings": ["The joined cell has rearranged, moving an atom of Si in YSi₂ by 1.9 Å, and another search could end elsewhere."]}, "run_times": ["structure search with the learned potential PET-MAD and D3 (196 atoms): 357 s on 16 vCPUs (AMD EPYC).", "r²SCAN+rVV10 relaxation of a slab in our DFT code, 5 runs (96 to 196 atoms): 64 to 738 s each on 16 vCPUs (AMD EPYC, Intel Xeon).", "r²SCAN+rVV10 single point of a slab in our DFT code, 2 runs (196 atoms): 291 to 411 s each on 60 vCPUs (AMD EPYC, Intel Xeon).", "r²SCAN+rVV10 single point of a slab in our DFT code, 3 runs (96 to 100 atoms): 61 to 216 s each on 16 vCPUs (AMD EPYC, Intel Xeon)."]}